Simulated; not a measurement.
{"formula": "Rb2Pd3Se4", "space_group": "Fddd", "property": "point defect", "of": {"defect": "Sr on Rb's site"}, "method": {"name": "r²SCAN+rVV10 supercell at one k-point, searched from several starting structures in PBEsol, corrected for its size, and set against HSE06's band edges", "program": "VASP 6.6.1, with our DFT code for the band edges and the permittivity, and pydefect 0.10.1 for the correction"}, "notes": ["Charges from +1 to −1 were calculated, in a supercell of 54 atoms whose images lie 11.0 Å apart. There, at one mean-value k-point, away from Γ, VASP relaxed eleven defect structures with PBEsol, and then, with r²SCAN+rVV10, the best at each charge that the defect held. A relaxation stops, often at its first step in the second functional, once it is predicted to gain under 4 meV more in the first or 8 meV in the second, and that gain is counted. One that runs out of steps may have up to 50 meV left. The size correction (after Kumagai and Oba) uses a static permittivity of 8.7 to 10.7 by axis.", "Only the nearest neighbours are listed, so longer bonds may be left out."], "caution": "Some of these results are doubtful; see the notes after them.", "values": {"host_band_gap_eV": 1.63, "stable_charges": [1, 0], "further_charges_may_be_stable": true, "transition_levels": [{"charges": "+1/0", "above_valence_band_eV": null, "below_conduction_band_eV": null}], "formation_energy_with_fermi_level_at_valence_band_top_eV": {"+1": 0.44, "0": null}, "formation_energy_with_fermi_level_in_mid_gap_eV": 1.25, "growth_for_these_energies": {"favours_the_defect": "most", "chemical_potentials_from_elements_at_0_K_eV": {"Sr": -4.07, "Rb": -2.13}, "in_equilibrium_with": ["solid Pd₁₇Se₁₅ from the Materials Project", "solid Pd₇Se₄ from the Materials Project", "solid SrSe from the Materials Project"]}, "unpaired_electrons": {"+1": 0, "0": 1}}, "structure": {"origin_choice": 2, "cell": {"a": 6.36, "b": 11.051, "c": 26.861}, "sites": [["Rb", "16g", 0.125, 0.125, 0.5502], ["Pd", "8a", 0.125, 0.125, 0.125], ["Pd", "16g", 0.125, 0.125, 0.3746], ["Se", "32h", 0.1217, 0.2914, 0.0637]], "relaxed_in": "r²SCAN+rVV10", "starting_structure": "a calculated one from the Materials Project"}, "ground_state": {"method": "r²SCAN+rVV10", "program": "our DFT code", "energy_above_hull_meV_per_atom": 0, "magnetic_order": "none"}, "notes_on_the_results": {"notes": ["Aligned by the mean electrostatic potential, HSE06's valence-band top lies 0.32 eV below r²SCAN+rVV10's, and its conduction-band bottom 0.27 eV above r²SCAN+rVV10's, whose gap is 1.04 eV with the supercell's settings. Unless it is said below, a deep level stays put while those edges move, so its depth changes by that edge's shift.", "It isn't known whether the defect can turn negative.", "At a charge of +1, it has 8 Se at 3.26 to 3.96 Å, 6 Pd at 3.48 to 3.90 Å and 3 Rb at 4.16 to 4.29 Å, where Rb had 8 Se at 3.56 to 3.71 Å, 6 Pd at 3.77 Å and 3 Rb at 4.02 to 4.17 Å, and lies 0.3 Å off the site. At a charge of 0 the defect has the localised electron. 34% of its orbital is on one Pd, with 32% in all on four Se nearby. The Pd's 4 bonds to Se, of 2.46 Å, lengthen by between 0.13 and 0.15 Å. Farther out, one Sr at 3.87 Å moves most, by 0.43 Å inwards.", "The following capture's numbers are only for information, and aren't settled, since the energy of one of its two charges isn't. At a charge of 0 the defect can capture a hole from the valence-band top, which frees 1.35 eV. The atoms then move, by 4.9 amu^½ Å in mass-weighted distance, and give 0.42 eV to phonons, so the emission peaks at 0.93 eV. Of that relaxation, 0.06 eV is the correction for the cell's size, mostly for the ions' polarisation beyond it. The motion and its forces are only those within the cell. By the forces that set off that motion, the phonons' mean energy is 21 meV, and so the Huang–Rhys factor is 20. That makes the band 0.22 eV wide at half its height in the cold, and 0.36 eV at 300 K. The two states' parabolas cross 0.51 eV up, which is the classical barrier to capture without light. Any error in HSE06's gap passes into these energies.", "At a charge of −1 the extra electrons spread widely from each of the search's usual starting structures that settled in PBEsol, whose conduction band lies too low. So four distorted starting structures were relaxed again at a k-point where that band lies 0.23 eV higher. None gave a settled structure with those electrons localised in the gap. A DX centre isn't ruled out.", "At a charge of 0 the electron is loosely trapped. In our tests such ones came out up to 1.1 eV deeper than in HSE06, so that charge's energy and levels aren't settled.", "These numbers aren't settled, and are only for information. With the Fermi level at the valence-band top, the formation energy came out at 1.79 eV at a charge of 0. A localised carrier's energy is from an orbital of the distorted cell without it, and moves with its band edge from r²SCAN to HSE06. Counted from the valence-band top, the runs put the level (+1/0) at 1.35 eV.", "The remaining notes are on the crystal's structure and ground state.", "At its size, the gap in r²SCAN+rVV10 is typically 20 to 40% too narrow, by our tests, and can be under half the real one."], "on_the_method": {"known_error": "Twenty donors' levels were 0.15 eV from measured ones on average, but the seven deeper than 0.1 eV were 0.4 off and the worst 1.4; formation energies were 0.5 eV off for Schottky and Frenkel pairs, nearly all in halides, and a like calculation of neutral oxygen vacancies was 0.8 eV off."}}, "run_times": {"this_property": ["Our DFT code, r²SCAN single point, 2 runs (18 atoms): 17 s (20 k-points) and 32 s (96 k-points) on 4 vCPUs (AMD EPYC).", "Our DFT code, r²SCAN single point with band energies, 3 runs (18 atoms, 20 k-points): from 12 s (bands at 34 k-points) to 15 s (bands at 43 k-points) on 16 vCPUs (AMD EPYC), summing to 40 s.", "Our DFT code, HSE06 single point with band energies (18 atoms, 50 k-points, bands at 4 k-points): 5.9 min on 32 vCPUs (AMD EPYC).", "Our DFT code, r²SCAN single point with band energies (18 atoms, 75 k-points, bands at 4 k-points): 14 s on 4 vCPUs (AMD EPYC).", "Our DFT code, r²SCAN DFPT Γ-point phonons, permittivity and Born charges with their ground state (18 atoms, 75 k-points, further k-points of its own for the field's response): 2.0 min on 16 vCPUs (AMD EPYC).", "pydefect, finite-size charge corrections, 13 runs: 1 to 2 s each on 4 vCPUs (AMD EPYC), summing to 25 s.", "Its runs, timed or not, include those on the perfect crystal, and any on an element, but not those behind its hull of competing phases."]}}